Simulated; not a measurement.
{"formula": "Ag2Zn2TeO6", "space_group": "C2/m", "property": "phonon spectrum", "method": {"name": "harmonic phonons by finite displacements in r²SCAN", "program": "The DFT code for the forces and phonopy 4.13 for the interpolation, with our own scripts for the force constants and sums", "known_error": "In our tests of r²SCAN on insulators without moments, the highest optical frequency at Γ, without any longitudinal shift, was typically 1.3% from the measured one (91 crystals) and the entropy at 298 K 1.2% (62), with nine in ten within about 6 and 4%, but one soft polar mode was 30% too low."}, "notes": ["The force constants are from frozen waves at 6 distinct wavevectors, on a superlattice that is at least 10 Å across.", "The LO–TO splitting is from Born charges and ε∞ found by perturbation theory with r²SCAN.", "The optical frequencies at Γ are without the shift of the longitudinal modes.", "The sums over the modes are given whether or not the crystal survives to each temperature, and leave out anharmonicity and thermal expansion.", "An instability between the calculated wavevectors could be missed, as could a weak one to a uniform strain.", "The Debye temperature is that of a Debye spectrum with the same mean frequency, and can lie far from the usual one, which rests on the sound waves.", "Wavevectors q are in the reciprocal axes of the conventional cell. After ≡ comes the shortest equivalent one.", "The values leave out spin–orbit coupling.", "The remaining notes are on the crystal's structure and ground state.", "r²SCAN puts Cu's and Ag's filled d levels too high, so such a compound's gap is typically 0.8 to 1.5 eV too narrow, and can close."], "caution": "Some of these results are doubtful; see the notes after them.", "values": {"has_imaginary_modes": null, "highest_frequency_cm-1": 691, "optical_frequencies_at_gamma_cm-1": [57, 62, 69, 87, 88, 115, 132, 211, 214, 214, 233, 241, 272, 276, 317, 320, 365, 386, 391, 427, 449, 467, 510, 518, 585, 605, 611, 612, 652, 667], "highest_longitudinal_frequency_at_gamma_cm-1": 691, "frequencies_at_zone_boundary_cm-1": {"q = (0, 0, 1/2)": [13, 23, 48, 50, 64, 80, 89, 109, 143, 148, 153, 210, 226, 229, 240, 268, 294, 294, 308, 372, 385, 410, 436, 451, 481, 504, 518, 552, 616, 633, 648, 677, 678], "q = (1, 0, 0) ≡ (0, 1, 0)": [43, 57, 63, 64, 66, 83, 95, 111, 156, 160, 167, 203, 208, 210, 213, 251, 300, 338, 342, 350, 385, 400, 450, 467, 489, 511, 548, 579, 610, 615, 634, 656, 663], "q = (1, 0, 1/2) ≡ (0, 1, 1/2)": [45, 61, 66, 72, 96, 105, 116, 140, 147, 148, 158, 159, 208, 214, 215, 242, 320, 327, 338, 346, 392, 400, 443, 461, 491, 504, 548, 560, 617, 621, 631, 655, 672], "q = (1/2, 1/2, 0)": [46, 50, 54, 65, 82, 86, 101, 118, 149, 154, 156, 195, 208, 229, 235, 258, 267, 337, 342, 361, 389, 414, 422, 450, 490, 527, 534, 593, 597, 607, 618, 669, 674], "q = (1/2, 1/2, 1/2)": [52, 56, 57, 76, 89, 99, 111, 144, 147, 156, 159, 160, 196, 207, 234, 258, 288, 315, 336, 365, 391, 413, 434, 466, 481, 525, 528, 575, 594, 614, 635, 670, 676]}, "dispersion_cm-1": {"(ζ, 0, 0)": {"ζ = 0": [0, 0, 0, 58, 62, 69, 87, 88, 117, 132, 212, 214, 215, 241, 268, 272, 276, 317, 321, 365, 391, 427, 435, 449, 509, 510, 518, 585, 605, 611, 613, 667, 683], "ζ = 1/2*": [48, 49, 60, 61, 85, 87, 100, 119, 145, 149, 153, 193, 222, 234, 236, 245, 268, 342, 346, 359, 385, 411, 423, 450, 488, 529, 533, 591, 597, 611, 617, 668, 675], "ζ = 1": [43, 57, 63, 64, 66, 83, 95, 111, 156, 160, 167, 203, 208, 210, 213, 251, 300, 338, 342, 350, 385, 400, 450, 467, 489, 511, 548, 579, 610, 615, 634, 656, 663]}, "(0, ζ, 0)": {"ζ = 0": [0, 0, 0, 57, 62, 70, 87, 88, 115, 132, 211, 214, 215, 233, 262, 272, 276, 317, 320, 373, 386, 418, 449, 467, 507, 510, 518, 585, 605, 612, 642, 652, 667], "ζ = 1/2*": [16, 38, 56, 61, 71, 85, 91, 102, 122, 150, 189, 190, 210, 242, 244, 246, 290, 322, 343, 366, 389, 400, 456, 463, 491, 512, 538, 582, 609, 612, 639, 654, 665], "ζ = 1": [43, 57, 63, 64, 66, 83, 95, 111, 156, 160, 167, 203, 208, 210, 213, 251, 300, 338, 342, 350, 385, 400, 450, 467, 489, 511, 548, 579, 610, 615, 634, 656, 663]}, "(0, 0, ζ)": {"ζ = 0": [0, 0, 0, 58, 62, 69, 87, 88, 116, 132, 214, 215, 215, 233, 241, 272, 276, 317, 320, 365, 391, 394, 427, 449, 481, 510, 518, 585, 605, 611, 652, 667, 690], "ζ = 1/4*": [9, 13, 53, 59, 64, 73, 85, 88, 119, 137, 193, 213, 224, 231, 240, 274, 282, 303, 314, 371, 390, 401, 430, 450, 481, 508, 518, 566, 610, 625, 650, 670, 686], "ζ = 1/2": [13, 23, 48, 50, 64, 80, 89, 109, 143, 148, 153, 210, 226, 229, 240, 268, 294, 294, 308, 372, 385, 410, 436, 451, 481, 504, 518, 552, 616, 633, 648, 677, 678]}}, "density_of_states": {"bin_width_cm-1": 40, "percent_of_modes": [1, 13, 10, 8, 6, 7, 5, 4, 5, 6, 4, 5, 4, 4, 4, 8, 6, 0]}, "mean_frequency_cm-1": 317, "mean_frequency_by_element_cm-1": {"Ag": 103, "Zn": 172, "Te": 249, "O": 449}, "debye_temperature_of_the_mean_frequency_K": 609, "widest_gap_cm-1": 0, "zero_point_energy_meV_per_atom": 59.0, "vibrational_free_energy_meV_per_atom": {"50 K": 58, "100 K": 56, "200 K": 42, "298 K": 21, "600 K": -81, "1000 K": -272}, "vibrational_entropy_J_per_K_mol_atoms": {"50 K": 3.1, "100 K": 8.1, "200 K": 17.0, "298 K": 24.3, "600 K": 39.6, "1000 K": 51.8}, "isochoric_heat_capacity_J_per_K_mol_atoms": {"50 K": 5.0, "100 K": 9.7, "200 K": 16.3, "298 K": 19.8, "600 K": 23.4, "1000 K": 24.4}, "isochoric_specific_heat_at_298_K_J_per_g_K": 0.382, "mean_on_site_force_constant_N_per_m": {"Ag": 116, "Zn": 141, "Te": 703, "O": 213}, "rms_displacement_along_one_axis_at_298_K_Å": null, "rms_displacement_along_one_axis_at_0_K_Å": null, "rms_displacement_by_axis_at_298_K_Å": null}, "structure": {"cell": {"a": 5.334, "b": 9.18, "c": 6.292, "beta": 96.48}, "sites": [["Ag", "4g", 0, 0.1637, 0], ["Zn", "4h", 0, 0.3376, 0.5], ["Te", "2c", 0, 0, 0.5], ["O", "4i", 0.3253, 0, 0.661], ["O", "8j", 0.1267, 0.1571, 0.3302]], "relaxed_in": "r²SCAN", "starting_structure": "a calculated one from the Alexandria database"}, "ground_state": {"method": "r²SCAN", "program": "dft", "energy_above_hull_meV_per_atom": 30, "magnetic_order": "none"}, "notes_on_the_results": {"notes": ["No mode is imaginary at the wavevectors that were calculated. Between them the interpolation dips to 8i cm⁻¹ in a few modes, which is probably its own error. Calculated directly at q = (0, 1/4, 0), where it gave 8i, the lowest mode is 10 cm⁻¹.", "The zone's boundary is listed only where a wave doubles the cell. The softest mode there has 37% of its kinetic energy on Zn, 37% on Te and 26% on O, and moves the atoms mostly along a.", "The spectrum has no gap wider than 6 cm⁻¹.", "The displacements are unsettled and may be far off, and the sums at 50 to 200 K are less sure than the rest, since they rest on the longest waves, which the interpolation makes too soft.", "A mode at Γ or on the zone's boundary is too soft, beside the calculation's noise, to be sure of its frequency or that it's real.", "The dispersion's lines are in the reciprocal axes of the conventional cell, and run from Γ up to the wave that doubles the primitive cell. A point with * is interpolated, which is least sure for the lowest branches, and can make a real mode imaginary. At ζ = 0 the longitudinal modes have their shift for that direction. Here the interpolation may well make the lowest modes too soft."]}, "run_times": {"this_property": ["r²SCAN single point (11 atoms, 192 k-points): 21 s on 4 vCPUs (AMD EPYC).", "r²SCAN single point, 100 runs: from 6 s (11 atoms, 192 k-points) to 2.3 min (88 atoms, 28 k-points) on 16 vCPUs (AMD EPYC), summing to 41 min.", "r²SCAN DFPT permittivity and Born charges with their ground state (11 atoms, 180 k-points, further k-points of its own for the field's response): 60 s on 16 vCPUs (AMD EPYC).", "phonopy, phonon spectrum and thermal properties from given force constants (11 atoms): 3 s on 4 vCPUs (AMD EPYC).", "phonopy, phonon density of states from given force constants (11 atoms): 2 s on 4 vCPUs (AMD EPYC).", "phonopy, phonon dispersion from given force constants (11 atoms): 2 s on 4 vCPUs (AMD EPYC).", "Together these used 11 vCPU-hours."]}}